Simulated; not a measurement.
{"formula": "ZnIr2S4", "space_group": "Fd-3m", "property": "electronic permittivity and Born charges", "method": {"name": "HSE06 perturbation theory, with the ions held, on the structure from r²SCAN", "program": "dft", "known_error": "In our tests of HSE06 on 19 crystals without moments, the electronic permittivity was typically 2% from the measured one, and at worst 35% too low."}, "notes": ["The indices and the reflectance, at normal incidence, hold well below the gap and above the vibrations, and the polarisability is by Clausius and Mossotti's relation.", "Tensors have x along a and y in the plane of a and b, and a Born tensor is that of the atom at its site's listed position, with a row for each direction of the field.", "The structure's stability wasn't tested in HSE06.", "The values leave out spin–orbit coupling.", "The remaining notes are on the crystal's structure and ground state.", "The gap in r²SCAN is typically 20 to 30% too narrow, by our tests."], "caution": "Some of these results are doubtful; see the notes after them.", "structure": {"origin_choice": 2, "cell": {"a": 9.996}, "sites": [["Zn", "8a", 0.125, 0.125, 0.125], ["Ir", "16d", 0.5, 0.5, 0.5], ["S", "32e", 0.2633, 0.2633, 0.2633]], "relaxed_in": "r²SCAN", "starting_structure": "a calculated one from the Open Quantum Materials Database"}, "values": {"electronic_permittivity": 8.89, "refractive_index": 2.98, "principal_refractive_indices": [2.982, 2.982, 2.982], "birefringence": 0.0, "reflectance_below_the_gap": 0.248, "electronic_polarisability_Å3_per_formula_unit": 21.6, "electronic_permittivity_tensor": [[8.89, 0, 0], [0, 8.89, 0], [0, 0, 8.89]], "born_charges_e": [{"site": "Zn", "mean": 2.04}, {"site": "Ir", "mean": 0.55, "tensor": [[0.55, 0.39, 0.39], [0.39, 0.55, 0.39], [0.39, 0.39, 0.55]]}, {"site": "S", "mean": -0.79, "tensor": [[-0.79, -0.09, -0.09], [-0.09, -0.79, -0.09], [-0.09, -0.09, -0.79]]}]}, "ground_state": {"method": "r²SCAN", "program": "dft", "energy_above_hull_meV_per_atom": 3, "magnetic_order": "none"}, "notes_on_the_results": {"notes": ["Where the gap without exact exchange is narrow or closed, as it is here, HSE06's electronic permittivity can be far off."]}, "run_times": {"this_property": ["HSE06 single point (14 atoms, 3×3×3 k-mesh): 11 s on 16 vCPUs (AMD EPYC).", "HSE06 DFPT permittivity and Born charges with their ground state (14 atoms, 3×3×3 k-mesh, further k-points of its own for the field's response): 75 s on 16 vCPUs (AMD EPYC).", "Together these used 23 vCPU-minutes."]}}